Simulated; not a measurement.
{"formula": "Rb2YScTe4", "space_group": "P2/m", "property": "point defect", "of": {"defect": "Nd on Y's site"}, "method": {"name": "r²SCAN+rVV10 supercell at one k-point, searched from several starting structures in PBEsol, corrected for its size, and set against HSE06's band edges, with the 4f electrons of Nd held in the core, as many as Nd³⁺ has", "program": "VASP 6.6.1, with our DFT code for the band edges and the permittivity, and pydefect 0.10.1 for the correction", "known_error": "This sort of defect wasn't checked systematically, but donors' levels deeper than 0.1 eV were 0.4 eV from measured ones on average, and anion vacancies' 0.6 eV; any level at which the 4f shell of Nd gains or loses an electron is missing, and so is any charge that needs one; formation energies were 0.5 eV off for Schottky and Frenkel pairs, nearly all in halides, and a like calculation of neutral oxygen vacancies was 0.8 eV off."}, "notes": ["Charges from +2 to −2 were calculated, in a supercell of 48 atoms whose images lie 9.8 Å apart. There, at one mean-value k-point, away from Γ, VASP relaxed 15 defect structures with PBEsol, and then, with r²SCAN+rVV10, the best at each charge that the defect held. A relaxation stops, often at its first step in the second functional, once it is predicted to gain under 4 meV more in the first or 8 meV in the second, and that gain is counted. One that runs out of steps may have up to 50 meV left. The size correction (after Kumagai and Oba) uses a static permittivity of 7.7 to 15.2 by axis.", "The 4f electrons of Nd are held in the core, so any band edge, level or trapping that they would bring is left out.", "An electron that might trap itself beside it wasn't sought. Only the nearest neighbours are listed, so longer bonds may be left out.", "The remaining notes are on the crystal's structure and ground state.", "The gap in r²SCAN+rVV10 is typically 20 to 30% too narrow, by our tests.", "With spin–orbit coupling a gap in r²SCAN+rVV10 is usually too narrow, so it needn't be nearer the real one than the gap without."], "values": {"host_band_gap_eV": 1.76, "stable_charges": [0], "transition_levels": [], "formation_energy_with_fermi_level_at_valence_band_top_eV": {"0": 0.17}, "formation_energy_with_fermi_level_in_mid_gap_eV": 0.17, "growth_for_these_energies": {"favours_the_defect": "most", "chemical_potentials_from_elements_at_0_K_eV": {"Nd": -0.87, "Y": -0.83}, "in_equilibrium_with": ["the phases into which the crystal would decompose, in its place", "solid RbYTe₂ (structure by analogy)", "solid RbNdTe₂ from the Materials Project"]}}, "structure": {"cell": {"a": 7.622, "b": 4.396, "c": 8.789, "beta": 106.77}, "sites": [["Rb", "1a", 0, 0, 0], ["Rb", "1e", 0.5, 0.5, 0], ["Y", "1f", 0, 0.5, 0.5], ["Sc", "1g", 0.5, 0, 0.5], ["Te", "2m", 0.2433, 0, 0.6993], ["Te", "2n", 0.2786, 0.5, 0.306]], "relaxed_in": "r²SCAN+rVV10", "starting_structure": "a calculated one from the Alexandria database"}, "ground_state": {"method": "r²SCAN+rVV10", "program": "our DFT code", "energy_above_hull_meV_per_atom": 8, "magnetic_order": "none"}, "notes_on_the_results": {"notes": ["Aligned by the mean electrostatic potential, HSE06's valence-band top lies 0.20 eV below r²SCAN+rVV10's, and its conduction-band bottom 0.25 eV above r²SCAN+rVV10's, whose gap is 1.31 eV with the supercell's settings. These values leave out spin–orbit coupling, which narrows the ground state's gap by 0.29 eV. Unless it is said below, a deep level stays put while those edges move, so its depth changes by that edge's shift.", "The defect is neutral at every Fermi level, with no level in the gap.", "At a charge of 0, it has 6 Te at 3.14 Å, where Y had 6 Te at 3.08 Å.", "These energies put the crystal 8 meV per atom above its competing phases of other formulas, which is within the functional's error, so it is taken as level with them, which narrows the chemical potentials' range or fixes them."]}, "run_times": {"this_property": ["Our DFT code, r²SCAN single point, 2 runs (8 atoms): 12 s (36 k-points) and 16 s (140 k-points) on 4 vCPUs (Intel Xeon).", "Our DFT code, r²SCAN single point with band energies (8 atoms, 36 k-points, bands at 96 k-points): 5 s on 16 vCPUs (AMD EPYC).", "Our DFT code, r²SCAN single point with band energies, 2 runs (8 atoms): 12 s (36 k-points, bands at 21 k-points) and 15 s (72 k-points, bands at 4 k-points) on 4 vCPUs (Intel Xeon).", "Our DFT code, HSE06 single point with band energies (8 atoms, 48 k-points, bands at 2 k-points): 2.4 min on 16 vCPUs (Intel Xeon).", "Our DFT code, r²SCAN DFPT Γ-point phonons, permittivity and Born charges with their ground state (8 atoms, 80 k-points, further k-points of its own for the field's response): 43 s on 16 vCPUs (AMD EPYC).", "pydefect, finite-size charge corrections, 14 runs: 2 to 7 s each on 4 vCPUs (AMD EPYC), summing to 41 s.", "Its runs, timed or not, include those on the perfect crystal, and any on an element, but not those behind its hull of competing phases."]}}